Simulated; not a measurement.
{"property": "core-level binding energies and their shifts (XPS)", "surface": "bare NiAl(110)", "species": "AlMe2Cl (chlorodimethylaluminium), adsorbed whole. Its Al is bonded to 1 Ni of the surface; its Cl is bonded to 1 Al of the surface.", "structure_from": "r²SCAN+rVV10 in our DFT code relaxed it, after a search with a learned potential. It's the lowest structure found in which the adsorbate stays whole, and its reactions, which may lead lower, weren't searched for. In that functional it lies at -1.27 eV from the clean slab and the free adsorbate.", "series": ["Core levels after adsorption of the methylaluminium chlorides on bare NiAl(110), changing the number of Cl", "Core levels after adsorption of compounds of Al on bare NiAl(110), changing the ligands", "Core levels after adsorption of AlMe2Cl on bare silicides and aluminides, changing the compound"], "slab": "The slab was cut from the bulk crystal, with 4 atomic layers. The lowest 2 are held at the bulk's places. Here its cell has 32 Ni, 33 Al, 2 C, 6 H and Cl in all, on 0.92 nm², which makes 1.08 of the added species per nm².", "definition": "A binding energy is the energy that takes one electron out of that atom's core shell, with the other electrons relaxed and the nuclei held, as in the main line of an X-ray photoelectron spectrum (XPS). It counts from the Fermi level. For a shift from a gas, the clean face's work function is added. A shift is this line less the other, so that a positive one is a higher binding energy. Its initial-state part is the change in the depth of the shell's Kohn–Sham level without a hole, and its final-state part is the rest, which is negative where the hole is better screened. Satellites, multiplets and vibrations are left out.", "method": "Plane-wave PAW DFT in VASP 6.6.1, in r²SCAN, RPBE and PBEsol, all on that one structure, with a cutoff of 450 eV, real-space projectors, Gaussian smearing of 0.15 eV, a Γ-centred 3×3 mesh, and the Coulomb kernel cut off across the vacuum. The PAW files are Ni, Al_GW, C, H and Cl_GW. Each energy is the difference of two self-consistent total energies, with and without the hole (ΔSCF). The hole is spherical and has no spin, and the rest of the core is frozen. The runs have no spin. The electron goes to the Fermi level. Our own classical correction, for a charge and its mirror image with the calculated dipole, takes out the repulsion of the hole's periodic images. Charges are Bader's, from critic2, and count the hole's own. They're only a rough guide to a shift, since a hole makes its atom's basin swell, and the border between two atoms of one element moves easily. So a species' gain of Bader electrons overstates what the hole draws from the slab, most of all where its atom is bonded to the surface. A bond here is a distance within about 0.4 Å of the sum of two covalent radii.", "scale": "The calculation gives only differences, so each functional is made to match one measured line of each element, which no shift depends on: Al 2p3/2 at 72.7 eV from the Fermi level in aluminium (as given by Preobrajenski et al., 2021); Cl 2p3/2 at 207.39 eV in HCl gas (as given by Beach, 1985); C 1s at 290.84 eV in CH4 gas (as given by Wang and Chong, 2025); Ni 2p3/2 at 852.8 eV from the Fermi level in NiAl (as given by Hsu et al., 1988).", "known_errors": "Our lab check was on faces of metals, clean and with atoms or small molecules. r²SCAN missed 19 measured shifts of the substrate's own top atoms by 0.07 eV on average, or 20% of their mean size (RPBE by 0.06 eV and PBEsol by 0.06 eV), and by 0.1 at most, and had the right sign in 15 of the 15 of 0.2 eV or more. It missed 34 binding energies by 0.20 eV on average, or 0.05% (RPBE by 0.26 eV and PBEsol by 0.27 eV), and by 0.7 at most. In a change of those from one species or surface to another it missed by 0.29 eV, or 23% of the changes' mean size. That met our own marks. It had no case like this one, with such a species on this sort of substrate, so these values' errors may be larger. The scale of Al is set in a metallic crystal, and carries over to other materials less well. On such scales r²SCAN's binding energies of gases were off from measurements by -0.1 to +0.1 eV for Sn, -1.2 to -0.3 eV for Ti, -1.1 to -0.3 eV for Cr, +0.3 to +0.4 eV for Fe and +0.2 to +0.9 eV for Co (at most 0.3%), and no other element was tested. A distance between such a line and another element's has that error too, and shifts between like compounds should be surer. On the molecules by which we chose the PAW files, r²SCAN's shifts differed on average from those of all-electron PySCF, whose whole core relaxes, by 0.15 eV for Al (6%; 6 molecules; 0.09 eV in the final-state part alone), 0.09 eV for Cl (3%; 7 molecules; 0.03 eV in the final-state part alone), 0.05 eV for C (1%; 10 molecules; 0.03 eV in the final-state part alone) and 0.08 eV for Ni (8%; 3 molecules; 0.23 eV in the final-state part alone). In tests on Al, Cu or Ru, a line moved by 0.02 eV on average and 0.07 at most with the holes twice as far apart, at the same coverage (6 holes, in PBEsol); by 0.01 eV on average and 0.02 at most with a finer k-mesh (6 holes, in PBEsol); by 0.04 eV on average and 0.14 at most with a cutoff of 600 eV and exact projectors (6 holes, in r²SCAN). At the top of a tall species the holes' distance moved one by 0.11 eV. No thicker slab of a metal was tested. No shift of a surface species from a free molecule was checked against measurements, and such a one also has the error of the face's vacuum level. The lines are for this coverage, and include the field of the species in the other cells. In three PBEsol tests outside metals, a quarter of the coverage moved a line by 0.14 to 0.37 eV, or 14 to 27% of the species' change to the vacuum level. A line also depends on its structure: bonds 0.02 Å shorter moved one molecule's Hf 4f by 0.22 eV.", "substrate": {"about": "Its own lines are of a hole in a supercell of 128 atoms of the bulk crystal, at the slab's calculated lattice. The scales' crystals have lattices of their own, so even a pure metal's line can differ a little from the one that sets its scale.", "binding_energy_eV": {"Ni 2p3/2": {"r²SCAN": 852.87, "RPBE": 852.87, "PBEsol": 852.87}, "Al 2p3/2": {"r²SCAN": 72.42, "RPBE": 72.48, "PBEsol": 72.46}}, "clean_face's_work_function_eV": {"r²SCAN": 4.83, "RPBE": 4.62, "PBEsol": 4.81}, "work_function_with_the_species_in_r²SCAN_eV": 4.96}, "lines": [{"line": "Al 2p3/2", "atom": "Al1", "which_is": "Al in AlMe2Cl, bonded to 2 C and Cl, and to Ni of the surface", "atoms_like_it_with_itself": 1, "bond_lengths_ang": {"C": [1.96, 1.98], "Cl": [2.36], "surface Ni": [2.49]}, "height_over_the_clean_face's_outermost_heavy_atom_ang": 2.3, "binding_energy_eV": {"r²SCAN": 72.49, "RPBE": 72.54, "PBEsol": 72.49}, "shifts": [{"from": "the substrate's own line", "eV": {"r²SCAN": 0.07, "RPBE": 0.06, "PBEsol": 0.03}, "initial-state_part_in_r²SCAN_eV": -0.5, "final-state_part_in_r²SCAN_eV": 0.57}, {"from": "free AlMe2Cl's Al bonded to 2 C and Cl", "eV": {"r²SCAN": -3.14, "RPBE": -3.18, "PBEsol": -3.07}, "initial-state_part_in_r²SCAN_eV": -0.32, "final-state_part_in_r²SCAN_eV": -2.82}], "in_r²SCAN": {"bader_charge_without_and_with_the_hole_e": [2.17, 1.65], "species'_gain_of_bader_electrons_with_the_hole": 1.11, "correction_for_the_hole's_images_already_included_eV": -0.04}}, {"line": "Cl 2p3/2", "atom": "Cl2", "which_is": "Cl in AlMe2Cl, bonded to Al, and to Al of the surface", "atoms_like_it_with_itself": 1, "bond_lengths_ang": {"Al": [2.36], "surface Al": [2.34]}, "height_over_the_clean_face's_outermost_heavy_atom_ang": 2.5, "binding_energy_eV": {"r²SCAN": 198.65, "RPBE": 198.69, "PBEsol": 198.69}, "shifts": [{"from": "free AlMe2Cl's Cl bonded to Al", "eV": {"r²SCAN": -1.87, "RPBE": -1.98, "PBEsol": -1.86}, "initial-state_part_in_r²SCAN_eV": 0.85, "final-state_part_in_r²SCAN_eV": -2.72}], "in_r²SCAN": {"bader_charge_without_and_with_the_hole_e": [-0.86, -0.14], "species'_gain_of_bader_electrons_with_the_hole": 0.36, "correction_for_the_hole's_images_already_included_eV": -0.04}}, {"line": "C 1s", "atom": "C3", "which_is": "C in AlMe2Cl, bonded to 3 H and Al", "atoms_like_it_with_itself": 2, "bond_lengths_ang": {"H": [1.09, 1.09, 1.1], "Al": [1.96]}, "height_over_the_clean_face's_outermost_heavy_atom_ang": 3.3, "binding_energy_eV": {"r²SCAN": 282.81, "RPBE": 282.93, "PBEsol": 282.93}, "shifts": [{"from": "free AlMe2Cl's C bonded to 3 H and Al", "eV": {"r²SCAN": -2.27, "RPBE": -2.34, "PBEsol": -2.26}, "initial-state_part_in_r²SCAN_eV": -0.22, "final-state_part_in_r²SCAN_eV": -2.05}], "in_r²SCAN": {"bader_charge_without_and_with_the_hole_e": [-0.72, -1.38], "species'_gain_of_bader_electrons_with_the_hole": 0.37, "range_of_the_like_atoms'_initial-state_shifts_from_this_one_eV": [0.0, 0.09], "correction_for_the_hole's_images_already_included_eV": -0.16}}, {"line": "Ni 2p3/2", "atom": "Ni4", "which_is": "surface Ni bonded to 6 Al and 4 Ni, and to Al of the species", "atoms_like_it_with_itself": 1, "bond_lengths_ang": {"Al": [2.39, 2.41, 2.46, 2.47, 2.49, 2.52], "Ni": [2.78, 2.79, 2.83, 2.93], "species Al": [2.49]}, "height_over_the_clean_face's_outermost_heavy_atom_ang": -0.2, "binding_energy_eV": {"r²SCAN": 853.0, "RPBE": 852.96, "PBEsol": 852.93}, "shifts": [{"from": "the substrate's own line", "eV": {"r²SCAN": 0.12, "RPBE": 0.09, "PBEsol": 0.06}, "initial-state_part_in_r²SCAN_eV": 0.09, "final-state_part_in_r²SCAN_eV": 0.03}], "in_r²SCAN": {"bader_charge_without_and_with_the_hole_e": [-2.23, -1.45], "correction_for_the_hole's_images_already_included_eV": 0.0}}, {"line": "Al 2p3/2", "atom": "Al5", "which_is": "surface Al bonded to 6 Ni and 2 Al, and to Cl of the species", "atoms_like_it_with_itself": 1, "bond_lengths_ang": {"Ni": [2.51, 2.52, 2.52, 2.53, 2.67, 2.69], "Al": [2.87, 2.9], "species Cl": [2.34]}, "height_over_the_clean_face's_outermost_heavy_atom_ang": 0.2, "binding_energy_eV": {"r²SCAN": 72.88, "RPBE": 72.91, "PBEsol": 72.9}, "shifts": [{"from": "the substrate's own line", "eV": {"r²SCAN": 0.46, "RPBE": 0.44, "PBEsol": 0.44}, "initial-state_part_in_r²SCAN_eV": 0.58, "final-state_part_in_r²SCAN_eV": -0.12}], "in_r²SCAN": {"bader_charge_without_and_with_the_hole_e": [1.74, 0.33], "correction_for_the_hole's_images_already_included_eV": 0.0}}], "agreement_of_the_functionals": {"shifts_whose_sign_they_agree_on": 4, "shifts_whose_sign_they_disagree_on": 0, "other_shifts_within_0.1_eV_of_zero_in_one_or_more": 2, "their_mean_span": "0.07 eV, or 5% of the shifts' mean size"}, "clean_face's_top_atoms'_binding_energies_in_r²SCAN_eV": ["Al bonded to 6 Ni and 4 Al, 0.0 Å deep: 72.25", "Ni bonded to 6 Al and 4 Ni, 0.2 Å deep: 852.50", "Al bonded to 8 Ni and 6 Al, 2.1 Å deep: 72.27", "Ni bonded to 8 Al and 6 Ni, 2.1 Å deep: 852.83"], "structure": {"about": "In Å, with z along the outward normal. The atoms with lines are numbered, and the rest of the species and the slab's nearest atoms follow.", "cell_ang": [[11.43, 0.0, 0.0], [-5.715, 8.082, 0.0], [0.0, 0.0, 21.0]], "atoms": ["Al1 0.00 0.00 0.00", "Cl2 1.77 -1.54 0.26", "C3 0.54 1.58 1.03", "Ni4 0.23 0.36 -2.45", "Al5 1.69 -1.66 -2.08", "C -1.49 -1.06 0.76", "H -1.25 -1.17 1.83", "H -1.66 -2.07 0.38", "H -2.44 -0.52 0.69", "H -0.16 2.42 0.92", "H 1.53 1.95 0.77", "H 0.56 1.32 2.10", "Al -1.17 0.35 -4.39", "Al 1.70 0.35 -4.37", "Al -1.16 2.38 -2.28", "Al -1.17 -1.67 -2.28", "Al 1.69 2.36 -2.28", "Ni 0.26 -3.69 -2.49", "Ni 3.14 -3.68 -2.49", "Ni 3.15 0.36 -2.49", "Ni 3.10 -1.67 -4.35", "Ni 0.28 -1.67 -4.37", "Ni 0.26 2.35 -4.39", "Ni -2.60 0.36 -2.48", "Al 4.58 -1.67 -2.29", "Al 1.70 -3.69 -4.37", "Ni -2.59 -3.69 -2.48", "Al -4.03 -1.67 -2.28"]}, "run_times": ["the ground state of a slab in VASP, in PBEsol and then RPBE and then r²SCAN (74 atoms): 1,183 s on 16 vCPUs (AMD EPYC).", "a core hole of a slab in VASP, in PBEsol and then RPBE and then r²SCAN, 5 runs (74 atoms): 760 to 1,323 s each on 16 vCPUs (AMD EPYC)."]}